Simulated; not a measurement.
{"formula": "C4H8CuN2O6", "space_group": "P2_1/c", "property": "relaxed structure and formation energy", "method": {"name": "r²SCAN+rVV10", "program": "dft", "known_error": "On molecular and organic crystals with hydrogen in our tests, none with a Hubbard U, it put 14 formation energies 0.1 eV per atom below their measured enthalpies, and made volumes 5% too small, on average. Its competing phases and elements may have used one too. Put on one zero, their energies agreed within 0.13 meV per atom in nine of ten, but about one magnetic run in fifty ended in another state."}, "notes": ["The hull is built from a list of measured and predicted phases of these elements, in the same method. Most of those were relaxed by a learned potential and then loosely by DFT, which in a few left the potential's cell as it was.", "In our tests the cohesive energies of 22 transition metals missed by 0.4 eV per atom on average, and a compound carries its elements' errors in proportion.", "The formation energy leaves out zero-point energy, which matters with so much hydrogen, and in our tests those of compounds rich in N–H bonds lay 0.06 to 0.19 eV per atom below their measured enthalpies.", "An organic compound can lie far above the hull and still keep, since its bonds change only over high barriers.", "The groups are judged by their atoms' distances, and leave out bonds to metals.", "A label such as H1 counts that element's sites, in the structure's order.", "The formation energy is relative to N₂ molecules, H₂ molecules, fcc Cu, graphite and O₂ molecules.", "Our list of phases has no other structure of this formula, so none was compared.", "r²SCAN binds monovalent Cu in oxides too weakly against divalent Cu and the metal, by about 0.1 eV for each Cu atom in our test against measurement. So it makes Cu₂O unstable against CuO and Cu, though the real one is stable.", "Without a U, the gap in r²SCAN+rVV10 of a compound with moments on an open d shell can be several times too narrow.", "r²SCAN+rVV10 can choose the wrong magnetic order, or give one to a crystal that really has none."], "structure": {"cell": {"a": 7.595, "b": 7.839, "c": 7.84, "beta": 112.84}, "sites": [["N", "4e", 0.3695, 0.0905, 0.7575], ["H", "4e", 0.0945, 0.7237, 0.8204], ["H", "4e", 0.2645, 0.1342, 0.6393], ["H", "4e", 0.3369, 0.0357, 0.8599], ["H", "4e", 0.4243, 0.6846, 0.8245], ["Cu", "2a", 0, 0, 0], ["C", "4e", 0.0129, 0.2054, 0.293], ["C", "4e", 0.4493, 0.623, 0.7096], ["O", "4e", 0.076, 0.2305, 0.9531], ["O", "4e", 0.0705, 0.0642, 0.2589], ["O", "4e", 0.3141, 0.5883, 0.5622]], "relaxed_in": "r²SCAN+rVV10", "before_relaxation": {"source": "a measured one from the Crystallography Open Database", "space_group": "P2_1/c", "cell": {"a": 7.78, "b": 7.953, "c": 8.006, "beta": 115.11}, "sites": [["N", "4e", 0.3703, 0.088, 0.7507], ["H", "4e", 0.0761, 0.7274, 0.8135], ["H", "4e", 0.2826, 0.1166, 0.6454], ["H", "4e", 0.3407, 0.0471, 0.8344], ["H", "4e", 0.4309, 0.6511, 0.8116], ["Cu", "2a", 0, 0, 0], ["C", "4e", 0.0104, 0.2118, 0.2859], ["C", "4e", 0.457, 0.6064, 0.7175], ["O", "4e", 0.0633, 0.2275, 0.9435], ["O", "4e", 0.0674, 0.0739, 0.2542], ["O", "4e", 0.3204, 0.5698, 0.572]]}}, "values": {"formation_energy_eV_per_atom": -0.701, "energy_above_hull_meV_per_atom": 155, "cohesive_energy_eV_per_atom": 4.53, "band_gap_eV": 1.52, "gap_is_direct": true, "least_direct_gap_eV": 1.52, "density_g_per_cm3": 1.88, "volume_Å3_per_atom": 10.24, "magnetic_order": "antiferromagnetic", "kind_of_order_is_decided_in_this_method": true, "net_moment_μB_per_formula_unit": 0.0, "covalent_groups_of_non_metals_per_formula_unit": {"CH3NO": 2, "CHO2": 2}, "dimensions_of_bonding": 2, "is_polar": false, "nearest_neighbours_Å": {"N–H": 1.02, "H–C": 1.1, "C–O": 1.24, "Cu–O": 1.95}, "neighbours": {"N": "2 H at 1.02 Å (121° apart) and 1 C at 1.32 Å", "H1 and H4": "1 C at 1.10 Å", "H2 and H3": "1 N at 1.02 Å, facing 1 O at 1.92 Å (N–H···O 165 to 171°)", "Cu": "6 O (2 at 1.95, 2 at 1.97 and 2 at 2.35 Å) [CuO₆ octahedron, uneven bonds]", "C1": "1 H at 1.10 Å and 2 O at 1.26 Å (O–C–O 122°)", "C2": "1 H at 1.10 Å, 1 O at 1.24 Å and 1 N at 1.32 Å (O–C–N 124°)", "O1 and O2": "1 C at 1.26 Å and 1 Cu at 1.95 to 1.97 Å (C–O–Cu 118 to 122°)", "O3": "1 C at 1.24 Å and 1 Cu at 2.35 Å (C–O–Cu 132°)"}, "lowest_mixture_of_other_formulas": [{"formula": "NH4HCO3", "space_group": "Pccn", "share_of_atoms": 0.714, "formation_energy_eV_per_atom": -0.965, "structure_is_from": "the Materials Project"}, {"formula": "C3H3O3N3", "space_group": "C2/c", "share_of_atoms": 0.095, "formation_energy_eV_per_atom": -0.711, "structure_is_from": "the Materials Project"}, {"formula": "CO2", "space_group": "Pa-3", "share_of_atoms": 0.071, "formation_energy_eV_per_atom": -1.384, "structure_is_from": "the Materials Project"}, {"formula": "C", "share_of_atoms": 0.071}, {"formula": "Cu", "share_of_atoms": 0.048}], "energy_above_that_mixture_meV_per_atom": 155}, "measured": ["Measured at 298 K: a = 7.780 Å, b = 7.953 Å, c = 8.006 Å and β = 115.11° (Samarasekere et al., Inorganic Chemistry, 2013; COD 4337490). The relaxed volume is 4.1% smaller. In the measured cell, the relaxed fractional coordinates put every atom but H within 0.17 Å of its measured place, and every H within 0.30 Å. A measured place of H is often rough, above all where it was found with X-rays, which hardly see H and put it too near the atom that it is bonded to.", "Measured: volume 10.68 Å³/atom (298 K, diffraction)."], "notes_on_the_results": {"notes": ["DFT reaches this structure both by itself and after a learned potential has taken the relaxation's first steps. No distortion of lower symmetry was looked for, except any that an order of spins or orbitals brings, so the crystal may be unstable against one.", "The strongest bonds, judged by their lengths, form layers, and the shortest contact between those is H–O at 1.92 Å. Between atoms other than H it is N–O at 2.92 Å.", "The relaxed crystal is itself among the listed phases, one from the Materials Project, and the Materials Project or the COD lists a sample in its space group.", "The band gap is direct, at the zone-boundary point k = (0.5, 0.5, −0.5). Here k is in the reciprocal axes of the conventional cell."]}, "run_times": {"relaxation_and_ground_state": ["The learned potential PET-MAD, first guess at the structure, which DFT may not use (42 atoms): 36 s on 4 vCPUs (AMD EPYC).", "r²SCAN+rVV10 single point, 12 runs: from 7 s (42 atoms, 3×3×3 k-mesh, light settings) to 20 s (84 atoms, 12 k-points, spin-polarised, light settings) on 16 vCPUs (AMD EPYC), summing to 2.7 min.", "r²SCAN+rVV10 relaxation, 4 runs (42 atoms, spin-polarised): from 26 s (16 k-points, 11 steps) to 50 s (90 k-points, 5 steps) on 16 vCPUs (AMD EPYC), summing to 2.5 min.", "r²SCAN+rVV10 single point with band energies, 2 runs (42 atoms, 90 k-points, spin-polarised): 35 s (bands at 15 k-points) and 47 s (bands at 68 k-points) on 16 vCPUs (AMD EPYC).", "Together these used 1.8 vCPU-hours."]}}